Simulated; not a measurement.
{"formula": "AgAlSeS", "space_group": "Cc", "property": "point defect", "of": {"defect": "Si on Al's site"}, "method": {"name": "r²SCAN supercell at one k-point, searched from several starting structures in PBEsol, corrected for its size, and set against HSE06's band edges", "program": "VASP 6.6.1, with our DFT code for the band edges and the permittivity, and pydefect 0.10.1 for the correction", "known_error": "Twenty donors' levels were 0.15 eV from measured ones on average, but the seven deeper than 0.1 eV were 0.4 off and the worst 1.4; formation energies were 0.5 eV off for Schottky and Frenkel pairs, nearly all in halides, and a like calculation of neutral oxygen vacancies was 0.8 eV off."}, "notes": ["Charges from +1 to −1 were calculated, in a supercell of 48 atoms whose images lie 10.7 Å apart. There, at one mean-value k-point, away from Γ, VASP relaxed twelve defect structures with PBEsol, and then, with r²SCAN, the best at each charge that the defect held. A relaxation stops, often at its first step in the second functional, once it is predicted to gain under 4 meV more in the first or 8 meV in the second, and that gain is counted. One that runs out of steps may have up to 50 meV left. The size correction (after Kumagai and Oba) uses a static permittivity of 7.8 to 8.3 by axis.", "The remaining notes are on the crystal's structure and ground state.", "r²SCAN puts Cu's and Ag's filled d levels too high, so such a compound's gap is typically 0.6 to 1.1 eV too narrow, and can close."], "caution": "Some of these results are doubtful; see the notes after them.", "structure": {"cell": {"a": 8.291, "b": 8.303, "c": 6.677, "beta": 127.36}, "sites": [["Ag", "4a", 0, 0.1414, 0], ["Al", "4a", 0.016, 0.3799, 0.5011], ["Se", "4a", 0.1545, 0.1399, 0.747], ["S", "4a", 0.1173, 0.4013, 0.2543]], "relaxed_in": "r²SCAN", "starting_structure": "a calculated one, made by putting other elements into a structure from the Materials Project or the Crystallography Open Database and relaxing it with the learned potential PET-OMat"}, "values": {"host_band_gap_eV": 2.68, "stable_charges": null, "transition_levels": [{"charges": "+1/0", "above_valence_band_eV": null, "below_conduction_band_eV": null}, {"charges": "0/-1", "above_valence_band_eV": null, "below_conduction_band_eV": null}], "formation_energy_with_fermi_level_at_valence_band_top_eV": {"+1": -0.73, "0": null, "-1": 4.13}, "formation_energy_with_fermi_level_in_mid_gap_eV": null, "growth_for_these_energies": {"favours_the_defect": "most", "chemical_potentials_from_elements_at_0_K_eV": {"Si": -0.51, "Al": -1.89}, "in_equilibrium_with": ["elemental Ag", "solid AgAlS₂ from the Materials Project", "solid SiS₂ from the Materials Project"]}, "unpaired_electrons": {"+1": 0, "0": 1, "-1": 0}}, "ground_state": {"method": "r²SCAN", "program": "our DFT code", "energy_above_hull_meV_per_atom": 4, "magnetic_order": "none"}, "notes_on_the_results": {"notes": ["Aligned by the mean electrostatic potential, HSE06's valence-band top lies 0.47 eV below r²SCAN's, and its conduction-band bottom 0.11 eV above r²SCAN's, whose gap is 2.10 eV with the supercell's settings. Unless it is said below, a deep level stays put while those edges move, so its depth changes by that edge's shift.", "The charges' crossing (+1/−1) lies 2.43 eV above the valence-band top.", "At a charge of +1, it has 2 S at 2.16 Å and 2 Se at 2.30 Å, where Al had 2 S at 2.27 Å and 2 Se at 2.39 Å. At a charge of −1, it has 1 S at 2.29 Å, 2 Se at 2.43 Å and 1 Ag at 2.62 Å, where Al had 2 S at 2.27 Å and 2 Se at 2.39 Å (of which 1 S is now 3.71 Å away), and lies 1.6 Å off the site. At a charge of 0 the defect has the localised electron. 27% of its orbital is on one Si, with 30% in all on two Se and 20% in all on two S nearby. The Si's 2 bonds to S, of 2.16 Å, lengthen by 0.13 Å, and its 2 bonds to Se, of 2.30 Å, lengthen by between 0.13 and 0.21 Å.", "These energies put the crystal 4 meV per atom above its competing phases of other formulas, which is within the functional's error, so it is taken as level with them, which narrows the chemical potentials' range or fixes them.", "The following capture's numbers are only for information, and aren't settled, since the energy of one of its two charges isn't. At a charge of 0 the defect can capture a hole from the valence-band top, which frees 2.33 eV. The atoms then move, by 4.1 amu^½ Å in mass-weighted distance, and give 0.70 eV to phonons, so the emission peaks at 1.63 eV. Of that relaxation, 0.10 eV is the correction for the cell's size, mostly for the ions' polarisation beyond it. The motion and its forces are only those within the cell. By the forces that set off that motion, the phonons' mean energy is 30 meV, and so the Huang–Rhys factor is 23. That makes the band 0.34 eV wide at half its height in the cold, and 0.47 eV at 300 K. The two states' parabolas cross 0.96 eV up, which is the classical barrier to capture without light. Any error in HSE06's gap passes into these energies.", "At a charge of 0 the electron is loosely trapped. In our tests such ones came out up to 1.1 eV deeper than in HSE06, so that charge's energy and levels aren't settled. That charge may be the lowest in mid-gap, so the energy there isn't settled.", "These numbers aren't settled, and are only for information. The charges that came out stable are +1, 0 and −1. With the Fermi level at the valence-band top, the formation energy came out at 1.60 eV at a charge of 0. A localised carrier's energy is from an orbital of the distorted cell without it, and moves with its band edge from r²SCAN to HSE06. Counted from the valence-band top, the runs put the level (+1/0) at 2.33 eV and the level (0/−1) at 2.53 eV. In mid-gap the formation energy came out at 0.61 eV.", "With the Fermi level less than 0.73 eV above the valence-band top its energy is below zero, so it would form until it had pushed the Fermi level back.", "Only the nearest neighbours are listed, so longer bonds may be left out. HSE06 often makes so wide a gap too narrow, by a few tenths of an eV or, in the widest, by over 2 eV, so levels may lie further from one edge or both than is given, and one just inside the true gap may be missed. The edges' error also passes into the formation energies of charged states, and of those with a shallow or localised carrier."]}, "run_times": {"this_property": ["Our DFT code, r²SCAN single point (8 atoms, 60 k-points): 10 s on 4 vCPUs (AMD EPYC).", "Our DFT code, HSE06 single point with band energies (8 atoms, 60 k-points, bands at 3 k-points): 54 s on 16 vCPUs (AMD EPYC).", "Our DFT code, r²SCAN single point with band energies (8 atoms, 5×5×5 k-mesh, bands at 4 k-points): 14 s on 4 vCPUs (AMD EPYC).", "Our DFT code, r²SCAN DFPT Γ-point phonons, permittivity and Born charges with their ground state (8 atoms, 80 k-points, further k-points of its own for the field's response): 42 s on 16 vCPUs (AMD EPYC).", "pydefect, finite-size charge corrections, 17 runs: 2 to 4 s each on 4 vCPUs (AMD EPYC), summing to 50 s.", "Its runs, timed or not, include those on the perfect crystal, and any on an element, but not those behind its hull of competing phases."]}}